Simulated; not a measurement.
{"formula": "Na3Zn2PtO6", "space_group": "C2/m", "property": "magnetocrystalline anisotropy and orbital moments", "method": {"name": "r²SCAN with spin–orbit coupling, by second variation with a local stand-in for r²SCAN's exchange–correlation kernel in the spins' response", "program": "dft", "known_error": "On 20 ferromagnetic metals in our tests, given their measured structures and orders, it had the measured easy direction for 15 and the anisotropy constant within a factor of two for 10, but another order can reverse its sign."}, "notes": ["These values belong to the calculated collinear order, which may well not be the real one, and another order would have others.", "The finest k-mesh has 2,304 points, with 81 empty bands and a smearing of 0.1 eV.", "An element's sites are numbered as they come in the structure.", "The remaining notes are on the crystal's structure and ground state.", "Without a U, r²SCAN can turn an insulating oxide or halide with moments into a metal.", "r²SCAN can give a metal moments that are too large, or that the real one lacks, and can choose the wrong order."], "structure": {"cell": {"a": 5.361, "b": 9.275, "c": 5.531, "beta": 109.03}, "sites": [["Na", "2a", 0, 0, 0], ["Na", "4g", 0, 0.329, 0], ["Zn", "4h", 0, 0.1667, 0.5], ["Pt", "2d", 0, 0.5, 0.5], ["O", "4i", 0.2518, 0, 0.7039], ["O", "8j", 0.2269, 0.3412, 0.7056]], "relaxed_in": "r²SCAN", "starting_structure": "a calculated one from the Alexandria database"}, "values": {"anisotropy_constant_MJ_per_m3": null}, "ground_state": {"method": "r²SCAN", "program": "dft", "energy_above_hull_meV_per_atom": 0, "magnetic_order": "ferromagnetic"}, "notes_on_the_results": {"notes": ["None of the figures below is given as a value, since it is an oxide or a halide that comes out as a metal, which is often false and then spoils the anisotropy.", "Spin–orbit coupling is added to the collinear state by second variation. In r²SCAN the spin moments within atomic spheres are Pt 0.27, O1 0.11, O2 0.09 μB. The net spin moment gives μ₀M = 0.09 T.", "The easiest direction comes out as [1 0 −0.07]. Spins along b cost 0.67 meV per magnetic atom more, and along [0.40 0 1], the hardest, 6.20. The barrier between the first two is K = 0.83 MJ/m³, to within about 0.11 from the k-points and their smearing.", "Orbital moments within atomic spheres, in second variation, with the spins along [1 0 −0.07] and then along b, and positive where parallel to the atom's spin: Zn −0.003 and −0.002; Pt 0.171 and 0.160; O1 0.017 and 0.005; O2 0.006 and 0.011 μB.", "The remaining notes are on the crystal's structure and ground state.", "The ground state's Fermi level lies about 0.3 eV below a gap of about 2.6 eV, with 1 hole between them for every 12 atoms.", "Spin–orbit coupling takes the ground state's density of states at the Fermi level from 0.42 to 0.53 per eV per atom."]}, "run_times": {"this_property": ["r²SCAN single point with force-theorem magnetic anisotropy, 2 runs (12 atoms, 288 k-points, spin-polarised): 43 s and 1.8 min (2,304-point k-mesh for the non-self-consistent bands) on 16 vCPUs.", "pymatgen, Ewald sums of magnetic dipoles: 1 s on 4 vCPUs (AMD EPYC).", "Together these used 41 vCPU-minutes."]}}